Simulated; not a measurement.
{"formula": "BaIrSn2Ge", "space_group": "I4mm", "property": "relaxed structure and formation energy", "method": {"name": "r²SCAN", "program": "dft", "known_error": "On alloys and other crystals with few anions or none in our tests, it missed measured formation enthalpies by 0.05 eV per atom and volumes by 1.5% on average. Its competing phases and elements may have used one too. Put on one zero, their energies agreed within 0.13 meV per atom in nine of ten, but about one magnetic run in fifty ended in another state."}, "notes": ["A learned potential took the relaxation's first steps, and DFT finished it. No distortion of lower symmetry was looked for, except any that an order of spins or orbitals brings, so the crystal may be unstable against one.", "The values with spin–orbit coupling rest on a further run, with no atom moved. All the others leave it out.", "The hull is built from a list of measured and predicted phases of these elements, in the same method. Most of those were relaxed by a learned potential and then loosely by DFT, which in a few left the potential's cell as it was.", "In our tests the cohesive energies of 22 transition metals missed by 0.4 eV per atom on average, and a compound carries its elements' errors in proportion.", "The states at the Fermi level are averaged over about 0.1 eV.", "The formation energy is relative to bcc Ba, fcc Ir, grey Sn and diamond Ge.", "Our list of phases has no other structure of this formula, so none was compared.", "r²SCAN puts grey tin, the reference for Sn, about 0.1 eV per atom too far below white tin, the metal (against the real difference in Mehl et al., arXiv:2010.07168). So a metal's formation energy can be about 0.1 eV too high for each Sn atom, as our fit to measured intermetallics also finds, with a wide scatter. That changes its energy above the hull only where elemental Sn is a competing phase."], "structure": {"cell": {"a": 4.779, "c": 10.905}, "sites": [["Ba", "2a", 0, 0, 0], ["Ir", "2a", 0, 0, 0.3515], ["Sn", "4b", 0, 0.5, 0.2438], ["Ge", "2a", 0, 0, 0.5705]], "relaxed_in": "r²SCAN", "before_relaxation": {"source": "a calculated one from the Open Quantum Materials Database", "space_group": "I4mm", "cell": {"a": 4.819, "c": 10.957}, "sites": [["Ba", "2a", 0, 0, 0], ["Ir", "2a", 0, 0, 0.3546], ["Sn", "4b", 0, 0.5, 0.2455], ["Ge", "2a", 0, 0, 0.5746]]}}, "values": {"formation_energy_eV_per_atom": -0.58, "energy_above_hull_meV_per_atom": 0, "cohesive_energy_eV_per_atom": 4.49, "band_gap_eV": 0.0, "states_at_fermi_level_per_eV_per_atom": 0.4, "unenhanced_sommerfeld_coefficient_mJ_per_K2_per_mol_of_atoms": 0.94, "density_g_per_cm3": 8.53, "volume_Å3_per_atom": 24.91, "magnetic_order": "none", "formation_energy_with_spin_orbit_eV_per_atom": -0.574, "band_gap_with_spin_orbit_eV": 0.0, "states_at_fermi_level_with_spin_orbit_per_eV_per_atom": 0.42, "dimensions_of_bonding": 3, "is_polar": true, "nearest_neighbours_Å": {"Ir–Ge": 2.39, "Ir–Sn": 2.66, "Ba–Ge": 3.47}, "neighbours": {"Ba": "4 Ge at 3.47 Å, 8 Sn (4 at 3.57 and 4 at 3.68 Å) and 5 Ir (4 at 3.75 and 1 at 3.83 Å)", "Ir": "1 Ge at 2.39 Å, 4 Sn at 2.66 Å and 5 Ba (4 at 3.75 and 1 at 3.83 Å)", "Sn": "2 Ir at 2.66 Å (128° apart), 2 Ge at 3.05 Å, 4 Sn at 3.38 Å and 4 Ba (2 at 3.57 and 2 at 3.68 Å) [distorted cuboctahedron]", "Ge": "1 Ir at 2.39 Å, 4 Sn at 3.05 Å and 4 Ba at 3.47 Å"}, "lowest_mixture_of_other_formulas": [{"formula": "BaSn2", "space_group": "P-3m1", "share_of_atoms": 0.45, "formation_energy_eV_per_atom": -0.696, "structure_is_from": "the Materials Project"}, {"formula": "Ir4Ge5", "space_group": "P-4c2", "share_of_atoms": 0.3, "formation_energy_eV_per_atom": -0.355, "structure_is_from": "the Materials Project"}, {"formula": "BaIrSn3", "space_group": "I4mm", "share_of_atoms": 0.167, "formation_energy_eV_per_atom": -0.582, "structure_is_by_analogy": true}, {"formula": "BaIr2Ge2", "space_group": "P2_1/c", "share_of_atoms": 0.083, "formation_energy_eV_per_atom": -0.701, "structure_is_by_analogy": true}], "energy_above_that_mixture_meV_per_atom": -5}, "notes_on_the_results": {"notes": ["The relaxed crystal is itself among the listed phases, one from OQMD.", "No lower state came from starting with parallel or opposed spins."]}, "run_times": {"relaxation_and_ground_state": ["The learned potential PET-MAD, first guess at the structure, which DFT may not use (5 atoms): 15 s on 4 vCPUs (AMD EPYC).", "r²SCAN single point, 7 runs: from 8 s (5 atoms, 256 k-points, light settings) to 22 s (10 atoms, 128 k-points, spin-polarised, light settings) on 4 vCPUs (AMD EPYC), summing to 1.7 min.", "r²SCAN single point (10 atoms, 128 k-points, spin-polarised, light settings): 12 s on 16 vCPUs (AMD EPYC).", "r²SCAN relaxation (5 atoms, 400 k-points, 6 steps): 24 s on 4 vCPUs (AMD EPYC).", "r²SCAN single point with band energies (5 atoms, 400 k-points, bands at 153 k-points): 26 s on 4 vCPUs (AMD EPYC).", "r²SCAN single point with density of states (5 atoms, 147 k-points, 1,176-point k-mesh for the density of states): 16 s on 4 vCPUs (AMD EPYC).", "r²SCAN+SOC single point with density of states (5 atoms, 147 k-points, 1,176-point k-mesh for the density of states): 21 s on 16 vCPUs (AMD EPYC).", "Together these used 21 vCPU-minutes."]}}